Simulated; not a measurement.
{"material": "amorphous Si₈₈Sr₇Ge₅ oxide", "family": "silicate glasses and oxynitrides", "design": {"base": "Si", "second": "Ge", "second_percent": 5, "third": "Sr", "third_percent": 7, "fourth": null, "fourth_percent": 0, "nitrogen": 0}, "nominal_atomic_percent": {"Ge": 1.71, "O": 65.87, "Si": 30.03, "Sr": 2.39}, "method": "One cell of this glass, which learned potentials quenched from the melt and DFT then relaxed. One cell's values scatter about the glass's. Springs kept the hot anions from pairing. So fast a quench leaves more disorder than a real glass has, and the composition may really crystallise or unmix. VASP then calculated the cells in r²SCAN+rVV10 at one k-point, without spin. A cell counts as relaxed if no force is over 0.15 eV/Å. A learned potential proposes how the ions follow a strain or a field, and directions in which it slides are pinned. That can leave one cell's modulus a fifth too high. The moduli are Voigt's averages, an upper bound. Neighbours are counted within 1.32 times the cation's usual distance to its three nearest anions, and their means are over the cations. The mean bond length averages each kind of bond's median. The formation energy is from the elements' crystals and molecules, whose runs had their own cutoff and k-meshes, with no correction. The electrons' responses are plain r²SCAN's. The spectrum is of independent electrons on a finer mesh, with the empty bands raised by HSE06's shift. Tauc's line is fitted where α is 30,000 to 200,000 per cm, and no gap is given where it ends well below the cells' lowest transitions. The index is at 633 nm, from ε∞ in a finite field, with that spectrum's dispersion.", "check_against_measurements": {"summary": "Against measurements on dense films and bulk glasses of oxides and oxynitrides, this method's mean error, and its root-mean-square error in a change, were: density 1% low and 5% (45 cases); Young's modulus 18% low and 21% (29 cases); index 1% high and 3% (34 cases); dielectric constant κ 3% low and 37% (76 cases); Tauc gap 13% low and 23% (31 cases, and 1 with no value). Over amorphous materials of all sorts, they were 1% high and 2% for 50 bond lengths, and 1% high and 13% for 53 coordination numbers. No formation energy or thermal conductivity was compared.", "properties": {"density": {"bar": "met", "least_change_taken_as_resolved": "12%"}, "Young's modulus": {"bar": "missed, with an error in a change of 21% (23% among films), against a bar of 11% and 64% for predicting no change", "least_change_taken_as_resolved": "26%"}, "refractive index": {"bar": "missed, with an error in a change of 4.1% among films, against a bar of 3.5% and 19% for predicting no change", "least_change_taken_as_resolved": "7%"}, "dielectric constant κ": {"bar": "missed, with an error in a change of 37% (45% among films), against a bar of 15% and 90% for predicting no change", "least_change_taken_as_resolved": "45%"}, "Tauc gap": {"bar": "missed, with an error in a change of 23%, against a bar of 9% and 39% for predicting no change", "least_change_taken_as_resolved": "26%"}, "mean bond length": {"bar": "missed, with an error in a change of 2.7% among films, against a bar of 2% and 22% for predicting no change", "least_change_taken_as_resolved": "4%"}, "mean coordination number": {"bar": "missed, with an error in a change of 13% (15% among films), against a bar of 10% and 69% for predicting no change", "least_change_taken_as_resolved": "17%"}}}, "atoms_in_the_cell": {"Ge": 1, "O": 65, "Si": 30, "Sr": 3}, "density_g_per_cm3": 2.527, "youngs_modulus_gpa": 69.242, "mean_coordination": 4.235, "mean_bond_length_angstrom": 1.776, "formation_energy_ev_per_atom": -2.964, "bulk_modulus_gpa": 40.168, "shear_modulus_gpa": 28.548, "failures": [], "structure_from_the_learned_potential": {"cubic_cell_side_angstrom": 11.336, "positions_angstrom": {"Ge": [[1.896, 2.697, 0.254]], "O": [[9.969, 1.228, 4.266], [7.0, 7.529, 0.1], [10.691, 3.236, 8.699], [0.235, 2.172, 11.213], [11.275, 4.683, 6.466], [10.68, 3.352, 2.765], [2.936, 8.473, 9.619], [5.58, 2.959, 9.795], [3.257, 10.318, 4.821], [2.351, 10.949, 9.222], [5.614, 2.158, 2.994], [9.912, 7.485, 3.905], [3.722, 1.547, 8.473], [6.157, 1.461, 7.724], [1.305, 3.866, 4.34], [8.629, 6.883, 6.282], [6.365, 4.787, 2.665], [10.947, 11.089, 6.548], [6.122, 6.241, 6.847], [8.352, 8.433, 2.029], [7.033, 8.724, 7.225], [0.848, 5.638, 2.545], [10.448, 6.999, 1.308], [8.222, 3.133, 9.999], [9.657, 1.266, 1.552], [2.285, 3.51, 6.738], [5.85, 10.082, 5.291], [6.234, 9.725, 1.311], [0.957, 9.465, 11.017], [7.856, 11.166, 6.59], [5.044, 7.523, 4.781], [4.766, 1.042, 5.387], [10.574, 8.55, 6.288], [7.646, 6.878, 8.904], [8.472, 9.65, 10.973], [4.017, 7.669, 7.361], [3.702, 5.581, 5.95], [2.857, 5.954, 9.085], [3.087, 1.574, 11.289], [3.291, 1.105, 3.264], [4.161, 10.612, 7.301], [0.288, 5.676, 8.913], [4.027, 3.356, 4.724], [1.544, 8.035, 1.607], [6.689, 5.139, 10.694], [8.132, 2.748, 3.071], [1.012, 0.2, 4.32], [1.88, 3.412, 1.83], [1.243, 6.033, 11.294], [10.856, 9.393, 2.215], [0.586, 11.316, 1.188], [1.902, 3.809, 10.138], [2.299, 10.174, 2.36], [0.311, 2.088, 6.089], [9.08, 4.777, 8.012], [4.8, 3.645, 7.336], [0.759, 9.258, 8.29], [8.646, 2.096, 7.586], [4.978, 10.928, 9.897], [6.715, 2.861, 0.808], [5.127, 7.032, 9.699], [8.318, 9.173, 4.992], [10.192, 0.221, 10.442], [9.638, 9.822, 8.514], [7.867, 0.201, 9.245]], "Si": [[7.62, 0.85, 7.794], [3.752, 4.019, 6.172], [0.794, 4.069, 2.824], [10.816, 0.854, 0.487], [6.716, 3.283, 2.433], [7.234, 9.785, 6.022], [3.936, 11.241, 8.795], [10.72, 4.762, 7.977], [9.034, 3.244, 8.632], [6.624, 6.657, 10.142], [2.425, 11.091, 3.657], [4.489, 10.81, 5.741], [9.605, 2.131, 2.928], [7.478, 8.971, 0.728], [6.793, 3.547, 10.688], [0.721, 6.705, 1.33], [3.757, 7.296, 8.902], [11.171, 0.752, 5.258], [0.985, 9.659, 1.405], [4.739, 6.825, 6.143], [10.817, 9.682, 7.405], [4.438, 1.94, 4.084], [1.698, 9.493, 9.608], [9.901, 8.106, 2.372], [1.588, 5.384, 9.882], [9.044, 10.592, 9.818], [5.066, 2.444, 8.361], [0.929, 3.567, 5.842], [7.379, 7.128, 7.319], [9.381, 7.986, 5.342]], "Sr": [[5.93, 7.115, 2.724], [1.26, 1.743, 8.707], [4.949, 0.362, 0.794]]}}, "structure_relaxed_by_dft": {"cubic_cell_side_angstrom": 11.337, "positions_angstrom": {"Ge": [[1.874, 2.711, 0.259]], "O": [[9.947, 1.187, 4.28], [6.957, 7.576, 0.08], [10.71, 3.243, 8.725], [0.199, 2.202, 11.248], [11.259, 4.683, 6.483], [10.701, 3.274, 2.761], [2.963, 8.466, 9.62], [5.557, 3.006, 9.803], [3.238, 10.331, 4.854], [2.38, 10.938, 9.208], [5.605, 2.168, 3.002], [9.911, 7.498, 3.889], [3.743, 1.545, 8.451], [6.201, 1.527, 7.737], [1.287, 3.873, 4.352], [8.621, 6.88, 6.264], [6.415, 4.784, 2.69], [10.952, 11.072, 6.553], [6.117, 6.224, 6.84], [8.33, 8.434, 2.019], [7.016, 8.716, 7.201], [0.784, 5.601, 2.508], [10.417, 7.018, 1.284], [8.205, 3.095, 9.996], [9.636, 1.206, 1.553], [2.269, 3.514, 6.752], [5.853, 10.087, 5.256], [6.259, 9.812, 1.296], [1.0, 9.464, 11.03], [7.835, 11.164, 6.592], [5.071, 7.525, 4.772], [4.771, 1.043, 5.396], [10.587, 8.528, 6.293], [7.651, 6.889, 8.894], [8.511, 9.633, 10.973], [4.026, 7.674, 7.348], [3.686, 5.592, 5.938], [2.831, 5.958, 9.055], [3.051, 1.585, 11.22], [3.292, 1.098, 3.272], [4.217, 10.606, 7.313], [0.254, 5.702, 8.926], [4.003, 3.351, 4.734], [1.495, 8.034, 1.653], [6.74, 5.152, 10.71], [8.136, 2.714, 3.065], [1.008, 0.218, 4.326], [1.909, 3.395, 1.853], [1.244, 6.083, 11.284], [10.828, 9.422, 2.198], [0.605, 11.33, 1.177], [1.866, 3.833, 10.15], [2.289, 10.169, 2.381], [0.297, 2.084, 6.097], [9.062, 4.757, 8.028], [4.789, 3.672, 7.339], [0.774, 9.246, 8.302], [8.714, 2.055, 7.596], [5.013, 10.962, 9.906], [6.699, 2.867, 0.813], [5.125, 6.973, 9.675], [8.336, 9.183, 4.993], [10.213, 0.216, 10.426], [9.647, 9.805, 8.509], [7.871, 0.182, 9.245]], "Si": [[7.636, 0.852, 7.799], [3.733, 4.031, 6.177], [0.79, 4.038, 2.827], [10.812, 0.851, 0.482], [6.727, 3.27, 2.443], [7.228, 9.785, 6.007], [3.965, 11.247, 8.798], [10.704, 4.767, 7.993], [9.051, 3.219, 8.646], [6.63, 6.662, 10.136], [2.418, 11.091, 3.674], [4.498, 10.808, 5.745], [9.601, 2.077, 2.929], [7.472, 9.005, 0.716], [6.794, 3.555, 10.693], [0.687, 6.705, 1.327], [3.76, 7.281, 8.884], [11.161, 0.744, 5.271], [0.981, 9.668, 1.414], [4.738, 6.825, 6.129], [10.835, 9.663, 7.409], [4.433, 1.941, 4.094], [1.725, 9.488, 9.611], [9.884, 8.125, 2.359], [1.567, 5.407, 9.879], [9.06, 10.583, 9.812], [5.071, 2.471, 8.362], [0.911, 3.567, 5.854], [7.371, 7.122, 7.306], [9.391, 7.985, 5.337]], "Sr": [[6.011, 7.1, 2.737], [1.291, 1.747, 8.737], [4.943, 0.415, 0.795]]}}, "run_times": ["melt and quench on the learned potential PET-MAD-S 1.6 (with VASP's single points, to correct its pressure), 6 runs (99 to 100 atoms): 6,653 to 11,837 s each on 4 vCPUs (AMD EPYC).", "r²SCAN+rVV10 relaxation in VASP, 6 runs (99 to 100 atoms): 352 to 4,398 s each on 16 vCPUs (AMD EPYC, Intel Xeon).", "r²SCAN response to a field in VASP, 3 runs (100 atoms): 1,042 to 2,389 s each on 16 vCPUs (AMD EPYC, Intel Xeon).", "r²SCAN response to a field in VASP (again, by damped steps, as the Born charges had missed their sum rule), 3 runs (100 atoms): 1,578 to 3,229 s each on 16 vCPUs (AMD EPYC).", "r²SCAN+rVV10 force constants in VASP, 3 runs (100 atoms): 1,188 to 1,644 s each on 16 vCPUs (AMD EPYC).", "r²SCAN+rVV10 elastic constants in VASP, 5 runs (99 to 100 atoms): 2,691 to 4,018 s each on 16 vCPUs (AMD EPYC).", "HSE06 levels in VASP, 3 runs (100 atoms): 163 to 269 s each on 16 vCPUs (AMD EPYC, Intel Xeon).", "r²SCAN optical spectrum in VASP, 3 runs (100 atoms): 655 to 831 s each on 16 vCPUs (AMD EPYC, Intel Xeon)."]}